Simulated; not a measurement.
{"material": "amorphous SiO₂/largely crystalline HfO₂ with an oxide layer of 75% Lu and 25% Gd", "family": "dipole layers between amorphous silica and largely crystalline hafnia", "design": {"dopant": "Lu", "codopant": "Gd", "share": 25}, "added_cations_1e14_per_cm2": {"Gd": 1.81, "Lu": 5.44}, "method": "Learned potentials made this structure. NEP89 quenched the two films, and PET-MAD relaxed them, and then, with every mass set to 25 u, melted the middle of the stack at 5000 K, held it at 3200 K for 4.5 ps, cooled it to 1400 K in 9 ps and then to 100 K, and relaxed it. r²SCAN in VASP at 420 eV (PAW, Γ point, dipole correction) then relaxed it for up to 12 steps, towards 0.12 eV/Å. Atoms tagged 0 stayed where the potentials put them, and those tagged 2 moved as one body. A threshold shift is the vacuum step of a blank, which is the same stack with a layer of HfO₂, less this stack's. The learned potential is poor for open 4f shells, so it melted Y in place of Gd, and only the DFT relaxation tells the two apart. There Gd is trivalent, with its 4f electrons held in the core, so their levels are left out of the gap. Our DFT code has no PAW file of Eu, Gd or Yb with 4f in the core, so VASP calculated these cells. The undoped ones are our DFT code's.", "check_against_measurements": "This method missed its check: for six elements, differences between mean shifts were 0.32 V off, where 0.25 was allowed and predicting no change gives 0.44. That supports a large change's direction, and not its size. The other quantities are unchecked. Measured with Gd alone, in other stacks: about −0.35 V from a cap of unknown dose, though +0.11 V without the gate's silicon overlayer (Caraveo-Frescas et al., Applied Physics Letters, 2012). No measured shift was compared for Lu.", "limits": "There is no silicon channel, gate metal or fixed charge, and the layer was put at the interface by hand. The potentials have no explicit long-range electrostatics. PET-MAD's energies favour large dipoles more than r²SCAN's do, so it probably exaggerates differences between layers. The slab's free faces can set its gap. The melt's height is fixed by an assumed volume for each oxide, which the added thickness mostly repeats.", "note": "This is one small glass. Its step scatters from glass to glass by 0.6 to 1.2 V, depending on the layer, so only the mean of many is a prediction. A state's shares are of its weight inside VASP's PAW spheres, and another division would give other shares.", "zero_of_the_shifts": "The blank only adds HfO₂ to HfO₂, which should shift nothing, yet its vacuum step lies 0.26 ± 0.05 V from that of the stack with no layer, for an unknown cause. So the zero of these shifts is unsure by about that much, and those from the blank were mostly more negative than the measured ones.", "threshold_shift_of_all_cells_V": {"mean": -0.373, "standard_error": 0.072, "cells": 128, "mean_from_the_stack_with_no_layer": -0.108}, "r2SCAN": {"vacuum_step_hafnia_less_silica_eV": 0.803, "slab_gap_eV": 3.065, "highest_filled_state_shares": {"O": 0.95, "Si": 0.0, "Hf": 0.05, "Lu": 0.0, "Gd": 0.0}, "lowest_empty_state_shares": {"O": 0.35, "Si": 0.15, "Hf": 0.02, "Lu": 0.35, "Gd": 0.12}, "threshold_shift_V": -2.626, "largest_force_left_eV_per_angstrom": 0.82, "dopants": {"Gd": {"effective_coordination_number": 4.53, "oxygen_bond_angstrom": 2.246, "share_of_its_oxygens_on_Si": 0.67, "share_of_its_oxygens_on_Hf": 0.33}, "Lu": {"effective_coordination_number": 4.55, "oxygen_bond_angstrom": 2.151, "share_of_its_oxygens_on_Si": 0.4, "share_of_its_oxygens_on_Hf": 0.64}}, "Si_O_Si_bridges": 40, "oxygens_on_one_Si": 16, "O_O_bonds": 0}, "structure_from_the_learned_potentials": {"cell_angstrom": [10.5, 10.5, 29.0], "elements": "O O Si O O O O O O Si Si Si Si O O Si O Si O O O Si Si O O Si O O Si O O O O Si O Si Si O O Si O O O O O O O O Si O O O Si O O O O Si Si Si Si O Si Si O O O O O Si O O Hf O O Hf O Hf Hf O O O Hf Hf O O Hf O Hf O Hf O O O Hf O Hf O O O O O Hf O O O O O O O O O O O O O O O O Hf O O Hf Hf O O O Hf O O Hf Hf O O O Hf O O Hf Hf O Hf Hf Hf O O O Lu O O O Lu Lu O O O Gd O O Lu Gd Lu Lu O", "tags": "11001001010010001110111011101010100111100110100101100101011000010011101021212121212121112222221211111221222211121111211111121122221122221221212211111111111111111111", "positions_angstrom": [[0.226, 3.837, 12.079], [4.279, 8.439, 9.828], [0.344, 5.976, 6.136], [9.718, 9.804, 5.324], [3.922, 1.785, 13.273], [4.152, 6.838, 7.822], [7.251, 0.693, 5.208], [7.922, 5.782, 8.994], [0.529, 8.757, 7.443], [6.772, 10.171, 11.313], [0.458, 9.596, 8.815], [3.5, 6.407, 6.395], [4.415, 3.315, 13.517], [6.832, 5.11, 6.686], [0.654, 3.058, 7.867], [5.507, 4.121, 6.554], [6.882, 10.311, 9.693], [9.3, 8.806, 11.344], [6.458, 3.236, 10.371], [6.113, 8.684, 7.828], [1.642, 2.485, 10.197], [4.988, 3.264, 9.629], [8.97, 5.996, 10.212], [4.323, 5.068, 5.939], [2.832, 6.654, 11.228], [2.883, 8.316, 10.626], [3.51, 4.491, 12.633], [5.189, 3.599, 8.062], [0.471, 2.113, 9.16], [5.562, 2.706, 5.682], [8.527, 4.811, 11.217], [8.28, 10.356, 7.412], [8.285, 9.929, 11.876], [6.818, 10.139, 8.095], [4.544, 0.043, 5.292], [9.482, 8.081, 14.113], [1.14, 0.651, 14.597], [5.871, 9.043, 11.933], [9.851, 9.447, 9.957], [5.759, 1.071, 5.845], [3.595, 9.379, 7.443], [4.099, 4.647, 10.182], [4.46, 3.537, 15.091], [9.48, 6.137, 7.065], [2.808, 9.235, 11.933], [8.721, 3.647, 7.416], [3.735, 7.748, 5.433], [1.744, 8.885, 9.627], [0.486, 8.895, 5.809], [9.61, 2.53, 9.982], [0.048, 5.736, 9.898], [1.92, 6.02, 6.613], [4.563, 8.34, 8.247], [6.28, 1.081, 11.925], [1.916, 9.595, 5.364], [8.337, 2.592, 12.304], [0.292, 7.362, 5.239], [4.179, 5.572, 11.536], [6.736, 2.609, 11.854], [8.717, 0.44, 5.94], [3.476, 9.358, 5.814], [0.119, 4.393, 5.657], [10.071, 3.192, 6.651], [9.33, 3.426, 11.321], [9.642, 1.796, 5.939], [0.574, 0.648, 8.439], [5.437, 6.391, 11.93], [4.186, 1.992, 10.132], [5.909, 3.496, 12.904], [8.234, 5.179, 7.553], [8.626, 7.422, 10.865], [5.866, 0.78, 7.442], [6.579, 5.936, 22.265], [1.016, 6.976, 17.653], [4.83, 7.05, 21.974], [5.743, 2.694, 16.731], [6.578, 4.563, 23.737], [2.434, 2.804, 16.949], [1.332, 3.272, 23.365], [4.58, 9.246, 18.858], [3.081, 4.564, 23.736], [6.134, 0.996, 15.497], [8.33, 8.523, 23.361], [1.223, 0.402, 19.38], [1.333, 9.778, 21.778], [9.875, 0.562, 20.141], [8.363, 6.602, 19.351], [4.834, 6.781, 17.716], [3.079, 5.936, 22.262], [3.08, 9.813, 23.737], [10.08, 0.69, 22.261], [10.08, 4.566, 23.738], [3.08, 2.122, 23.792], [6.58, 7.372, 23.79], [8.23, 9.837, 19.63], [1.332, 4.527, 21.781], [6.028, 7.653, 13.435], [6.618, 0.544, 20.15], [9.688, 4.668, 15.393], [2.725, 6.322, 15.383], [5.443, 6.258, 14.636], [8.328, 4.528, 21.782], [8.33, 3.272, 23.365], [3.988, 3.945, 17.429], [10.08, 2.124, 23.789], [3.079, 7.372, 23.787], [4.83, 1.801, 21.974], [10.08, 7.375, 23.789], [1.59, 9.623, 14.709], [8.396, 4.423, 18.792], [4.476, 8.811, 14.331], [8.328, 9.777, 21.777], [7.871, 2.629, 16.553], [9.501, 8.303, 19.316], [8.452, 10.182, 17.671], [3.106, 0.798, 20.138], [8.33, 7.052, 21.973], [1.349, 1.999, 18.326], [5.919, 2.47, 18.702], [1.402, 5.86, 19.229], [1.355, 4.516, 17.77], [6.524, 5.751, 20.12], [4.802, 0.642, 19.165], [6.58, 0.687, 22.264], [1.116, 9.726, 17.917], [10.216, 1.277, 15.144], [10.079, 9.816, 23.731], [1.331, 8.523, 23.361], [4.83, 9.774, 21.78], [1.332, 1.804, 21.974], [4.989, 7.439, 19.503], [8.271, 4.619, 16.829], [4.831, 4.525, 21.779], [6.581, 2.122, 23.79], [6.581, 9.814, 23.736], [4.831, 8.52, 23.363], [6.351, 4.688, 16.605], [8.33, 1.803, 21.973], [3.08, 0.687, 22.265], [4.512, 5.591, 16.224], [1.33, 7.052, 21.972], [0.948, 5.649, 16.055], [10.079, 5.938, 22.265], [4.831, 3.271, 23.363], [9.226, 9.246, 15.198], [6.956, 8.161, 19.596], [2.317, 1.333, 15.495], [1.61, 4.632, 10.64], [3.158, 6.361, 20.048], [10.146, 5.908, 20.147], [1.612, 3.836, 15.285], [8.241, 0.627, 15.865], [10.048, 8.575, 17.232], [10.249, 8.485, 12.64], [1.183, 1.308, 13.094], [0.179, 7.152, 14.769], [2.844, 1.033, 11.567], [8.676, 6.608, 17.364], [4.167, 1.25, 17.239], [4.202, 0.287, 15.147], [2.444, 7.955, 13.901], [7.01, 3.636, 20.065], [0.032, 3.156, 14.157], [8.014, 7.51, 13.737]]}, "structure_after_r2SCAN": {"cell_angstrom": [10.5, 10.5, 29.0], "elements": "O O Si O O O O O O Si Si Si Si O O Si O Si O O O Si Si O O Si O O Si O O O O Si O Si Si O O Si O O O O O O O O Si O O O Si O O O O Si Si Si Si O Si Si O O O O O Si O O Hf O O Hf O Hf Hf O O O Hf Hf O O Hf O Hf O Hf O O O Hf O Hf O O O O O Hf O O O O O O O O O O O O O O O O Hf O O Hf Hf O O O Hf O O Hf Hf O O O Hf O O Hf Hf O Hf Hf Hf O O O Lu O O O Lu Lu O O O Gd O O Lu Gd Lu Lu O", "tags": "11001001010010001110111011101010100111100110100101100101011000010011101021212121212121112222221211111221222211121111211111121122221122221221212211111111111111111111", "positions_angstrom": [[0.23, 3.886, 12.102], [4.27, 8.469, 9.814], [0.344, 5.976, 6.136], [9.718, 9.804, 5.324], [3.935, 1.934, 13.259], [4.152, 6.838, 7.822], [7.251, 0.693, 5.208], [7.938, 5.767, 8.999], [0.529, 8.757, 7.443], [6.738, 10.259, 11.295], [0.458, 9.596, 8.815], [3.5, 6.407, 6.395], [4.405, 3.467, 13.504], [6.832, 5.11, 6.686], [0.654, 3.058, 7.867], [5.507, 4.121, 6.554], [6.858, 10.36, 9.678], [9.252, 8.836, 11.345], [6.444, 3.289, 10.375], [6.113, 8.684, 7.828], [1.656, 2.521, 10.192], [4.976, 3.276, 9.63], [8.956, 6.013, 10.241], [4.323, 5.068, 5.939], [2.81, 6.658, 11.115], [2.876, 8.325, 10.626], [3.509, 4.6, 12.593], [5.189, 3.599, 8.062], [0.485, 2.122, 9.171], [5.562, 2.706, 5.682], [8.526, 4.831, 11.251], [8.28, 10.356, 7.412], [8.244, 9.986, 11.834], [6.818, 10.139, 8.095], [4.544, 0.043, 5.292], [9.415, 8.241, 14.166], [1.16, 0.794, 14.584], [5.798, 9.155, 11.909], [9.842, 9.432, 9.947], [5.759, 1.071, 5.845], [3.595, 9.379, 7.443], [4.088, 4.64, 10.162], [4.396, 3.69, 15.075], [9.48, 6.137, 7.065], [2.835, 9.214, 11.947], [8.721, 3.647, 7.416], [3.735, 7.748, 5.433], [1.744, 8.917, 9.629], [0.486, 8.895, 5.809], [9.628, 2.546, 10.005], [0.039, 5.745, 9.938], [1.92, 6.02, 6.613], [4.563, 8.34, 8.247], [6.252, 1.166, 11.912], [1.916, 9.595, 5.364], [8.327, 2.621, 12.314], [0.292, 7.362, 5.239], [4.2, 5.651, 11.466], [6.728, 2.693, 11.869], [8.717, 0.44, 5.94], [3.476, 9.358, 5.814], [0.119, 4.393, 5.657], [10.071, 3.192, 6.651], [9.34, 3.445, 11.35], [9.642, 1.796, 5.939], [0.574, 0.648, 8.439], [5.416, 6.541, 11.85], [4.214, 1.944, 10.031], [5.92, 3.61, 12.912], [8.234, 5.179, 7.553], [8.584, 7.444, 10.867], [5.866, 0.78, 7.442], [6.578, 6.232, 22.167], [0.879, 7.175, 17.751], [4.83, 7.346, 21.876], [5.776, 2.963, 16.679], [6.577, 4.859, 23.639], [2.476, 3.043, 16.928], [1.331, 3.569, 23.267], [4.592, 9.528, 18.782], [3.08, 4.86, 23.638], [6.154, 1.307, 15.461], [8.33, 8.819, 23.263], [1.221, 0.627, 19.308], [1.332, 10.074, 21.68], [9.885, 0.815, 20.055], [8.333, 6.877, 19.28], [4.994, 7.039, 17.626], [3.078, 6.232, 22.164], [3.079, 10.109, 23.639], [10.08, 0.986, 22.163], [10.079, 4.862, 23.64], [3.08, 2.419, 23.694], [6.58, 7.669, 23.692], [8.231, 10.113, 19.564], [1.331, 4.823, 21.683], [6.002, 7.828, 13.393], [6.619, 0.821, 20.061], [9.678, 4.851, 15.383], [2.632, 6.565, 15.691], [4.831, 6.579, 14.344], [8.328, 4.824, 21.684], [8.33, 3.568, 23.266], [4.028, 4.242, 17.394], [10.08, 2.42, 23.691], [3.079, 7.668, 23.689], [4.83, 2.097, 21.876], [10.08, 7.672, 23.691], [1.67, 9.778, 14.667], [8.273, 4.722, 18.712], [4.671, 9.192, 14.389], [8.328, 10.073, 21.679], [7.875, 2.891, 16.546], [9.462, 8.556, 19.243], [8.456, 10.439, 17.613], [3.099, 1.057, 20.051], [8.329, 7.348, 21.875], [1.354, 2.209, 18.233], [5.91, 2.776, 18.648], [1.384, 6.078, 19.293], [1.429, 4.741, 17.839], [6.49, 6.054, 20.047], [4.806, 0.914, 19.117], [6.579, 0.983, 22.166], [1.083, 9.95, 17.847], [10.231, 1.442, 15.119], [10.079, 10.112, 23.632], [1.331, 8.819, 23.263], [4.829, 10.07, 21.682], [1.331, 2.1, 21.876], [5.007, 7.716, 19.429], [8.226, 4.889, 16.751], [4.83, 4.821, 21.681], [6.58, 2.419, 23.692], [6.58, 10.11, 23.638], [4.83, 8.816, 23.265], [6.355, 4.962, 16.244], [8.329, 2.1, 21.875], [3.079, 0.983, 22.167], [4.496, 5.824, 16.225], [1.329, 7.349, 21.874], [0.864, 5.864, 16.18], [10.078, 6.234, 22.167], [4.83, 3.568, 23.265], [9.121, 9.493, 15.136], [6.945, 8.447, 19.531], [2.298, 1.57, 15.461], [1.604, 4.648, 10.662], [3.181, 6.643, 19.961], [10.08, 6.155, 20.089], [1.6, 4.09, 15.323], [8.23, 0.88, 15.848], [10.014, 8.806, 17.188], [10.154, 8.543, 12.667], [1.188, 1.401, 13.054], [0.083, 7.387, 14.94], [2.903, 1.063, 11.599], [8.633, 6.859, 17.276], [4.181, 1.555, 17.19], [4.237, 0.624, 15.132], [2.795, 8.067, 14.095], [6.951, 3.935, 20.025], [0.059, 3.336, 14.228], [7.938, 7.587, 13.833]]}, "run_times": ["melt and quench of 2 cells with the learned potential PET-MAD, 64 runs (164 atoms): 4,223 to 5,994 s each on 4 vCPUs (AMD EPYC).", "r²SCAN relaxation in VASP, 128 runs (164 atoms): 2,207 to 19,687 s each on 16 vCPUs (AMD EPYC, Intel Xeon).", "HSE06 single point in VASP, 4 runs (164 atoms): 1,446 to 2,193 s each on 16 vCPUs (AMD EPYC)."]}